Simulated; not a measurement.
{"formula": "TlInUCl6", "space_group": "P-31c", "property": "magnetic ordering temperature, exchange couplings and magnons", "method": {"name": "r²SCAN+U (U = 1 eV on uranium) fit to collinear orders' energies, with a classical Monte Carlo", "program": "The DFT code and UppASD 6.0.2", "known_error": "Our tests had too few crystals with such spins to give its error."}, "notes": ["These values belong to the calculated collinear order, which may well not be the real one, and another order would have others.", "The couplings are from the energies of collinear orders, with the relaxed crystal held. 9 runs were made, in cells of up to 36 atoms. The k-meshes have 9 to 18 points.", "The remaining notes are on the crystal's structure and ground state.", "The ground state's moments on uranium are the spins alone, without the orbital moments that spin–orbit coupling brings. The real moments on uranium, and their order, may be quite different, or they may vanish.", "In our tests on UO₂, CeO₂ and CeF₃, the gap in r²SCAN+U was about 1 to 3 eV too narrow (against the measured gaps in Chen and Kaltsoyannis, J. Phys. Chem. C 126, 11426, 2022; Lukens et al., Chemical Science, 2023; and Itoh et al., Journal of Luminescence, 2009).", "With spin–orbit coupling a gap in r²SCAN+U is usually too narrow, so it needn't be nearer the real one than the gap without.", "r²SCAN+U can choose the wrong magnetic order, or give one to a crystal that really has none."], "caution": "Some of these results are doubtful; see the notes after them.", "structure": {"cell": {"a": 7.752, "c": 12.257}, "sites": [["Tl", "2b", 0, 0, 0], ["In", "2c", "1/3", "2/3", 0.25], ["U", "2d", "2/3", "1/3", 0.25], ["Cl", "12i", 0.0511, 0.3886, 0.6274]], "relaxed_in": "r²SCAN+U (U = 1 eV on uranium)", "starting_structure": "a calculated one from the Alexandria database"}, "values": {"curie_temperature_K": null}, "ground_state": {"method": "r²SCAN+U", "program": "dft", "energy_above_hull_meV_per_atom": 76, "magnetic_order": "ferromagnetic", "kind_of_order_is_decided_in_this_method": false}, "notes_on_the_results": {"notes": ["The fit is too poor for any of the figures below to be given as a value. Such a misfit comes from couplings of more than two spins, from orbitals that are filled differently in different orders, or from longer couplings than could be fitted.", "They are fitted to E = −Σ J e·e over pairs of unit vectors, so a positive J favours parallel spins. There are 2 couplings, out to 7.8 Å, which take in those of longer bonds. Of the couplings, 1 is too small to tell from none, and taken as none. The fit misses the energies by 0.02 meV per spin, where those energies span 0.05 meV per spin. The spins are U 2.0 μB, by the orders' net moments. Spin–orbit coupling is left out, and the functional describes the f moments of U badly, so what follows may be far from the truth.", "No coupling reaches 0.01 meV, so its spins are as good as free, and there are no values.", "The remaining notes are on the crystal's structure and ground state.", "The magnetic order is undecided, since the lowest states are too close to rank with confidence. The spins lie 7.6 Å or more apart and hardly couple, so they would be paramagnetic at all but the lowest temperatures.", "The gap depends on the order: in r²SCAN+U and on the same k-points, another state, with opposed spins and no net moment, has a gap that is 0.13 eV wider."]}, "run_times": {"this_property": ["r²SCAN+U single point, 2 runs (18 atoms, 18 k-points, spin-polarised): 48 to 79 s each on 4 vCPUs (Intel Xeon).", "r²SCAN+U single point, 7 runs (36 atoms, spin-polarised): from 40 s (9 k-points) to 1.7 min (12 k-points) on 16 vCPUs (Intel Xeon), summing to 6.6 min.", "Together these used 1.9 vCPU-hours."]}}